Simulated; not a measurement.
{"series": "Cr adatoms on faces of W", "what_changes": "the face", "about": "These values are gathered from the members' own records, and the series may have further members that aren't given here. A pair of members is compared in the methods that have both. The methods disagree on it if two put it in opposite orders, each by more than any stated margin, and it's otherwise too close to tell if one is within that margin. Signs are counted likewise. A percentage is null where the mean size is within the margin. Agreement between methods doesn't show that they're right.", "quantities": [{"quantity": "barrier for hopping, in the easiest direction, in eV", "methods_and_checks": ["Plane-wave PAW in the DFT code. Sites and paths were searched on a learned potential that was corrected to each member's first method, and were converged in every semilocal one, while any hybrid's values are single points. A barrier for hopping is the highest saddle on the lowest route that was found from the adatom's lowest site to a copy of it, less that site's energy. On flat faces, mostly of metals, r²SCAN+rVV10's barriers have a median error of 26% against 87 measurements, which misses our mark of 20%."], "members": [{"member": "W(100)", "note": "Its own record lists a doubt.", "r²SCAN+rVV10": 0.707, "RPBE": 0.931}, {"member": "W(110)", "note": "Its own record lists a doubt.", "r²SCAN+rVV10": 0.397, "PBEsol": 0.524, "RPBE": 0.43}, {"member": "W(211)", "note": "Its own record lists a doubt.", "PBEsol": 0.481, "r²SCAN+rVV10": 0.328, "RPBE": 0.375}], "agreement": {"margin": 0.02, "all methods": {"on_each_member's_sign": {"agree": 3, "disagree": 0}, "on_each_pair's_order": {"agree": 3, "disagree": 0}}, "RPBE against r²SCAN+rVV10": {"on_each_member's_sign": {"agree": 3, "disagree": 0}, "on_each_pair's_order": {"agree": 3, "disagree": 0}, "mean_difference": 0.101, "mean_absolute_difference_as_percent_of_the_mean_size": 21.2, "mean_absolute_difference_in_changes_between_members_as_percent_of_their_mean_size": 50.4}, "PBEsol against r²SCAN+rVV10": {"on_each_member's_sign": {"agree": 2, "disagree": 0}, "on_each_pair's_order": {"agree": 1, "disagree": 0}, "mean_difference": 0.14, "mean_absolute_difference_as_percent_of_the_mean_size": 38.6, "mean_absolute_difference_in_changes_between_members_as_percent_of_their_mean_size": 37.7}}}, {"quantity": "barrier for hopping, in any other direction, in eV", "methods_and_checks": ["Plane-wave PAW in the DFT code. Sites and paths were searched on a learned potential that was corrected to each member's first method, and were converged in every semilocal one, while any hybrid's values are single points. A barrier for hopping is the highest saddle on the lowest route that was found from the adatom's lowest site to a copy of it, less that site's energy. On flat faces, mostly of metals, r²SCAN+rVV10's barriers have a median error of 26% against 87 measurements, which misses our mark of 20%."], "members": [{"member": "W(100)", "note": "Its own record lists a doubt.", "r²SCAN+rVV10": 0.885, "RPBE": 1.058}, {"member": "W(211)", "note": "Its own record lists a doubt.", "PBEsol": 1.649, "r²SCAN+rVV10": 1.321, "RPBE": 1.273}], "agreement": {"margin": 0.02, "all methods": {"on_each_member's_sign": {"agree": 2, "disagree": 0}, "on_each_pair's_order": {"agree": 1, "disagree": 0}}, "RPBE against r²SCAN+rVV10": {"on_each_member's_sign": {"agree": 2, "disagree": 0}, "on_each_pair's_order": {"agree": 1, "disagree": 0}, "mean_difference": 0.0625, "mean_absolute_difference_as_percent_of_the_mean_size": 10.0, "mean_absolute_difference_in_changes_between_members_as_percent_of_their_mean_size": 50.7}}}, {"quantity": "barrier for exchange with a surface atom, in eV", "methods_and_checks": ["Plane-wave PAW in the DFT code. Sites and paths were searched on a learned potential that was corrected to each member's first method, and were converged in every semilocal one, while any hybrid's values are single points. In an exchange the adatom takes a surface atom's place, and that atom becomes the adatom. On flat faces, mostly of metals, r²SCAN+rVV10's barriers have a median error of 26% against 87 measurements, which misses our mark of 20%."], "members": [{"member": "W(100)", "note": "Its own record lists a doubt.", "r²SCAN+rVV10": 1.698, "RPBE": 1.74}, {"member": "W(211)", "note": "Its own record lists a doubt.", "PBEsol": 1.806, "r²SCAN+rVV10": 2.344, "RPBE": 1.961}], "agreement": {"margin": 0.02, "all methods": {"on_each_member's_sign": {"agree": 2, "disagree": 0}, "on_each_pair's_order": {"agree": 1, "disagree": 0}}, "RPBE against r²SCAN+rVV10": {"on_each_member's_sign": {"agree": 2, "disagree": 0}, "on_each_pair's_order": {"agree": 1, "disagree": 0}, "mean_difference": -0.17, "mean_absolute_difference_as_percent_of_the_mean_size": 10.5, "mean_absolute_difference_in_changes_between_members_as_percent_of_their_mean_size": 65.8}}}, {"quantity": "adsorption energy, in eV", "methods_and_checks": ["Plane-wave PAW in the DFT code. Sites and paths were searched on a learned potential that was corrected to each member's first method, and were converged in every semilocal one, while any hybrid's values are single points. An adsorption energy is from the clean slab and the free atom, and is negative where the atom binds. Against 26 measured adsorption energies of metal atoms, nearly all on metals, r²SCAN+rVV10's median error is 26% (0.53 eV; always guessing the measured median gives 15%), and it binds too strongly in 21. That misses our mark of 10%."], "members": [{"member": "W(100)", "note": "Its own record lists a doubt.", "r²SCAN+rVV10": -3.432, "PBEsol": -4.443, "RPBE": -3.252}, {"member": "W(110)", "note": "Its own record lists a doubt.", "r²SCAN+rVV10": -3.328, "PBEsol": -3.758, "RPBE": -2.99}, {"member": "W(211)", "note": "Its own record lists a doubt.", "PBEsol": -4.126, "r²SCAN+rVV10": -3.66, "RPBE": -3.258}], "agreement": {"margin": 0.02, "all methods": {"on_each_member's_sign": {"agree": 3, "disagree": 0}, "on_each_pair's_order": {"agree": 2, "disagree": 1}}, "PBEsol against r²SCAN+rVV10": {"on_each_member's_sign": {"agree": 3, "disagree": 0}, "on_each_pair's_order": {"agree": 2, "disagree": 1}, "mean_difference": -0.636, "mean_absolute_difference_as_percent_of_the_mean_size": 18.3, "mean_absolute_difference_in_changes_between_members_as_percent_of_their_mean_size": 175.0}, "RPBE against r²SCAN+rVV10": {"on_each_member's_sign": {"agree": 3, "disagree": 0}, "on_each_pair's_order": {"agree": 2, "disagree": 0, "too_close_to_tell": 1}, "mean_difference": 0.307, "mean_absolute_difference_as_percent_of_the_mean_size": 8.8, "mean_absolute_difference_in_changes_between_members_as_percent_of_their_mean_size": 66.9}}}]}